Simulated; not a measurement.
{"what": "the O 1s XPS line, atom by atom", "series": ["the O 1s line in this stack, by the atom's bonds and depth, with typical atoms of the commonest and the most unlike bondings", "the core lines of amorphous SiO₂ between electrodes, by the electrode", "the O 1s line of O in each bonding at an interface, from that of the amorphous SiO₂ there, by the stack"], "stack": "amorphous SiO₂ between TaN(001) electrodes with 4.0 more O per nm²", "model": "The clean cell has 281 atoms and an area of 126 Å², with sides of 11.2 and 11.2 Å. It repeats the electrode and the oxide with no vacuum, so it's a shorted capacitor with two interfaces, whose outer planes of metal are 19.9 Å apart. The electrode is 5 atomic planes of stoichiometric rock-salt TaN(001). It has r²SCAN's lattice. The oxide has 5 O atoms beyond its formula for each interface. The learned potential PET-MAD melted the oxide and cooled it over 19 ps to its bulk's density, with springs that kept the electrode whole, the silica fully bonded and the layers from mixing. r²SCAN took the lowest of 3 such stacks, tried 28 local disturbances on it (none of the last round lowered it by over 0.06 eV), and relaxed its atoms and period. It is one model, and a real interface has many structures. A barrier comes from a straight line through the oxide's inner potentials, extended towards the metal, though in a glass they can bend. ", "method": "XPS binding energies by ΔSCF in VASP 6.6.1, with plane waves to 420 eV and PAW potentials, in the meta-GGA r²SCAN, the meta-GGA LAK and the GGA PBEsol, each self-consistent. A binding energy is the total energy with one core electron taken from one atom, less the ground state's, with the atoms held. The valence electrons relax about the hole. The hole is spherical and has no spin, and the other core electrons are frozen, so there are no multiplets, spin–orbit splittings, satellites or widths. The structures were relaxed beforehand in our DFT code's r²SCAN. The runs have the one k-point (¼, ¼, 0), 0.2 eV of Gaussian smearing and no spin. The electron goes to the Fermi level, so the cell stays neutral. The hole's periodic images are removed by this study's own model of a Gaussian charge between grounded plates, with the oxide's calculated optical permittivity. The metal's electrons screen the hole, partly on its own atom, whose gain is counted in the bands within about 1 eV of the Fermi level. Holes are made only in the metal and within about 5.5 Å of it, since in so small a cell a further one and its images can pull the oxide's conduction band down to the Fermi level. The PAW files are N, O, Si_GW and Ta_sv_GW. Where mixing didn't settle, a run went on by direct minimisation, and any error from FEXCP is that first try's.", "known_errors": "Against measurements, this study's HSE06 values (r²SCAN's at metals) were off on average by 0.32 eV (28.4%) in 55 shifts of atoms at interfaces or defects (with the right sign in 50 of the 51 of 0.3 eV or more), 0.33 eV (12.1%) in 16 shifts between layers (with the right sign in 16 of the 16 of 0.3 eV or more) and 0.42 eV (42% of a typical shift of 1 eV) in 38 lines counted from another element's or from a metal's Fermi level. Our marks are 25% with nine right signs in ten for each of the first two groups, and 0.5 eV for the third. By those, the first misses. Without GeO₂'s values, whose miss led us to change Ge's PAW file, the first group was 0.29 eV (26.6%) off, and the first misses. 49 more measured values have no calculated one. A measured peak's assignment to a bonding is itself often inferred, and some were measured on another shell, as Ga's and Ge's 3d. Of the shifts in the first two groups, O's 12 were 0.50 eV (32.1%) off. As a test of the frozen core, HSE06's shifts between gas molecules were set against all-electron ΔSCF in PySCF: O 1s was, on average over 15 shifts, 0.02 eV (1%) off. The oxide's binding energies include this model's interface dipole, and are probably too high: against 18 measurements, such stacks' barriers for electrons in our DFT code's HSE06 were 0.8 eV off on average (25%) with oxidised interfaces and 1.3 eV (42%) with stoichiometric ones, mostly too low. In r²SCAN, in two stacks on Ru, a 4 × 4 mesh of k-points lowered the metal's line by 0.12 to 0.13 eV, which can be most of a metal atom's shift, and six of the oxide's by up to 0.06 eV (6% of a shift of 1 eV). In four stacks, twice the area moved eight of the oxide's lines by −0.07 to +0.12 eV. It raised most those whose hole draws part of an electron into the oxide, as happens where the barrier is low. ", "conventions": "A shift is positive where the binding energy is higher, and counts from a layer's mean line in the clean stack: O 1s from that of the amorphous SiO₂. A mean line is that of the layer's regular inner atoms, with their mean initial state and the mean screening of up to three of them. In the oxide they are those 3 to 5.5 Å from the metal, which screens them more than it would a thick film, and so unevenly that this zero is uncertain by a few tenths of an eV. A shift's initial-state part is that of the core's Kohn–Sham level in the ground state, and its final-state part is the rest, which comes from how the hole is screened. Each binding energy is calculated as a difference from the same line in a gas, and put on an absolute scale by the measured O 1s at 539.9 eV in H₂O (as given in Huang, J. Chem. Theory Comput., 20, 7990, 2024). A shift uses no measured value. Bader charges are our DFT code's, in r²SCAN, without the hole. Atoms keep their numbers in the clean stack. A depth counts from the plane that divides two layers, which an interface's own atoms can lie on either side of.", "mean_lines": [{"line": "O 1s", "layer": "amorphous SiO₂", "inner_atoms": 32, "of_which_a_hole_counts_in_the_mean": 3, "shift_eV": "the zero", "standard_deviation_of_their_initial_state_shifts_in_PBEsol_eV": 0.16, "part of the line that is screening by the other layers, in the continuum model, eV": -0.48}], "atoms_with_a_hole": [{"atom": "O240", "place": "2.1 Å into the amorphous SiO₂ from the electrode's outer plane at interface 1", "bonds_angstrom": {"Si271": 1.606, "Ta123": 2.021}, "bond_angles_degrees": [132], "bader_charge": -1.48, "parts_of_PBEsol's_shift_eV": {"initial_state": -0.27, "final_state": -1.22}, "O 1s binding energy from the Fermi level, eV": {"r²SCAN": 530.94, "LAK": 531.04, "PBEsol": 531.03}, "its_gain_of_electrons_with_the_hole_in_r²SCAN": -0.01}, {"atom": "O272", "place": "2.6 Å into the amorphous SiO₂ from the electrode's outer plane at interface 1", "bonds_angstrom": {"Si267": 1.696, "Si231": 1.7, "Ta117": 2.721}, "bond_angles_degrees": [114, 115, 131], "bader_charge": -1.67, "parts_of_PBEsol's_shift_eV": {"initial_state": 0.89, "final_state": -0.67}, "O 1s binding energy from the Fermi level, eV": {"r²SCAN": 532.8, "LAK": 532.97, "PBEsol": 532.75}, "its_gain_of_electrons_with_the_hole_in_r²SCAN": 0.0}, {"atom": "O151", "place": "4.7 Å into the amorphous SiO₂ from the electrode's outer plane at interface 1", "bonds_angstrom": {"Si203": 1.587, "Si195": 1.614}, "bond_angles_degrees": [144], "bader_charge": -1.68, "parts_of_PBEsol's_shift_eV": {"initial_state": -0.2, "final_state": 0.09}, "O 1s binding energy from the Fermi level, eV": {"r²SCAN": 532.38, "PBEsol": 532.41}, "its_gain_of_electrons_with_the_hole_in_r²SCAN": 0.0}, {"atom": "O149", "place": "5.3 Å into the amorphous SiO₂ from the electrode's outer plane at interface 1", "bonds_angstrom": {"Si249": 1.639, "Si172": 1.664}, "bond_angles_degrees": [134], "bader_charge": -1.67, "O 1s shift, eV": {"r²SCAN": -0.03, "LAK": -0.02, "PBEsol": -0.07}, "parts_of_PBEsol's_shift_eV": {"initial_state": 0.07, "final_state": -0.14}, "O 1s binding energy from the Fermi level, eV": {"r²SCAN": 532.47, "LAK": 532.61, "PBEsol": 532.46}, "its_gain_of_electrons_with_the_hole_in_r²SCAN": 0.0}, {"atom": "O260", "place": "5.3 Å into the amorphous SiO₂ from the electrode's outer plane at interface 2", "bonds_angstrom": {"Si182": 1.61, "Si269": 1.627}, "bond_angles_degrees": [146], "bader_charge": -1.68, "O 1s shift, eV": {"r²SCAN": 0.2}, "parts_of_PBEsol's_shift_eV": {"final_state": 0.05}, "O 1s binding energy from the Fermi level, eV": {"r²SCAN": 532.7, "LAK": 532.82, "PBEsol": 532.71}, "its_gain_of_electrons_with_the_hole_in_r²SCAN": 0.0}, {"atom": "O131", "place": "2.2 Å into the amorphous SiO₂ from the electrode's outer plane at interface 2", "bonds_angstrom": {"Si268": 1.647, "Ta22": 1.923}, "bond_angles_degrees": [156], "bader_charge": -1.43, "parts_of_PBEsol's_shift_eV": {"initial_state": 0.17, "final_state": -1.46}, "O 1s binding energy from the Fermi level, eV": {"r²SCAN": 531.16, "LAK": 531.26, "PBEsol": 531.24}, "its_gain_of_electrons_with_the_hole_in_r²SCAN": -0.01}], "agreement_of_the_functionals_on_those_shifts": {"margin": 0.1, "all methods": {"on_each_atom's_sign": {"agree": 5, "disagree": 0, "too_close_to_tell": 1}, "on_each_pair's_order": {"agree": 13, "disagree": 0, "too_close_to_tell": 2}}, "LAK against r²SCAN": {"on_each_atom's_sign": {"agree": 5, "disagree": 0, "too_close_to_tell": 1}, "on_each_pair's_order": {"agree": 13, "disagree": 0, "too_close_to_tell": 2}, "mean_difference": -0.00167, "mean_absolute_difference_as_percent_of_the_mean_size": 3.7, "mean_absolute_difference_in_changes_between_atoms_as_percent_of_their_mean_size": 3.5}, "PBEsol against r²SCAN": {"on_each_atom's_sign": {"agree": 5, "disagree": 0, "too_close_to_tell": 1}, "on_each_pair's_order": {"agree": 13, "disagree": 0, "too_close_to_tell": 2}, "mean_difference": 0.00167, "mean_absolute_difference_as_percent_of_the_mean_size": 7.6, "mean_absolute_difference_in_changes_between_atoms_as_percent_of_their_mean_size": 7.5}}, "PBEsol's initial-state shifts of all the O atoms, with no hole": [{"layer": "amorphous SiO₂", "bonded_to": "two Si", "atoms": 82, "mean_eV": -0.08, "range_eV": [-0.67, 0.51]}, {"layer": "amorphous SiO₂", "bonded_to": "two Si and one Ta", "atoms": 2, "mean_eV": 0.8, "range_eV": [0.72, 0.89]}, {"layer": "amorphous SiO₂", "bonded_to": "one Si and one Ta", "atoms": 20, "mean_eV": -0.04, "range_eV": [-0.35, 0.42]}], "median minutes for one hole on 32 CPUs, with each functional starting from the last one's orbitals": {"PBEsol": 12.9, "r²SCAN": 6.5, "LAK": 5.6}, "run_times": ["single points of the ground state in VASP, in PBEsol, then r²SCAN, then LAK (281 atoms): 2,411 s on 32 vCPUs (AMD EPYC).", "single points with a core hole in VASP, in PBEsol, then r²SCAN, then LAK, 6 runs (281 atoms): 1,173 to 3,792 s each on 32 vCPUs (AMD EPYC, Intel Xeon)."]}